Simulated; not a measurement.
{"formula": "In3Te", "space_group": "R-3m", "property": "electric field gradients and quadrupole couplings", "method": {"name": "r²SCAN+rVV10", "program": "dft", "known_error": "In our tests on 74 crystals, 83 quadrupole couplings of various elements lay typically 10% from the measured ones, and within 25% four times in five, though small ones can be far off."}, "notes": ["The gradients are for atoms at rest. Vzz is the tensor's principal value of largest size. A coupling is the size of eQVzz/h, for the isotope's tabulated quadrupole moment Q (Stone, IAEA, INDC(NDS)-0833, 2021). A site's number counts its element's sites in the structure's order.", "Spin–orbit coupling is left out, which can move the gradients at and beside In and Te. In our tests it moved some heavy elements' by next to nothing, and Bi's in Bi₂Se₃ by over half."], "caution": "Some of these results are doubtful; see the notes after them.", "structure": {"cell": {"a": 4.147, "c": 23.181}, "sites": [["In", "3a", 0, 0, 0], ["In", "6c", 0, 0, 0.2498], ["Te", "3b", 0, 0, 0.5]], "relaxed_in": "r²SCAN+rVV10", "starting_structure": "a calculated one from the Alexandria database"}, "values": {"sites": {"In1": {"Vzz_1e21_V_per_m2": -11.1, "asymmetry": 0.0, "Vzz_axis": "along c", "isotope": "115In", "quadrupole_coupling_size_MHz": 207, "highest_NQR_line_MHz": 34.4}, "In2": {"Vzz_1e21_V_per_m2": -3.17, "asymmetry": 0.0, "Vzz_axis": "along c", "isotope": "115In", "quadrupole_coupling_size_MHz": 59.1, "highest_NQR_line_MHz": 9.86}, "Te": {"Vzz_1e21_V_per_m2": 9.5, "asymmetry": 0.0}}}, "ground_state": {"method": "r²SCAN+rVV10", "program": "dft", "energy_above_hull_meV_per_atom": 48, "magnetic_order": "none"}, "notes_on_the_results": {"notes": ["By Löwdin's projections, In1's p orbital along the axis of Vzz holds 0.72 electrons, and the two across it 0.55 each on average; In2's p orbital along the axis of Vzz holds 0.59 electrons, and the two across it 0.54 each on average. These counts move charge from anions to cations, so they compare only between sites with like neighbours, and to about 0.03 electron. In our tests an imbalance of under 0.2 electron followed the gradient poorly.", "At Te, a coarser mesh of k-points may change the gradient by up to a quarter, or by 0.04 × 10²¹ V/m² where it is small."]}, "run_times": {"this_property": ["r²SCAN+rVV10 single point with electric field gradients, 2 runs (4 atoms): 9 s (4,000 k-points) and 20 s (10,584 k-points) on 16 vCPUs (AMD EPYC).", "r²SCAN+rVV10 single point (4 atoms, 2,048 k-points): 27 s on 4 vCPUs (AMD EPYC).", "Together these used 9.5 vCPU-minutes."]}}